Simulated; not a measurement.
{"formula": "GeSe", "space_group": "R3m", "property": "large polarons", "method": {"name": "r²SCAN, by Fröhlich's model and Feynman's solution of it, from the band masses, the Born charges and the vibrations at Γ", "program": "dft", "known_error": "In our tests on six simple semiconductors and halides, the electrons' coupling lay within 20% of the value that follows from measurements in five (listed by Devreese, arXiv:cond-mat/0004497) and was half of it in CuCl (whose measured phonon we took from memory), and holes, edges of d or f bands and compounds of Pb, Bi or Po weren't tested."}, "notes": ["Spin–orbit coupling is left out. Where an edge is made of the levels of Se, other than s levels, it can change that carrier's mass severalfold, and the other values change with the mass.", "Masses are in electron masses, at the polar phonons' energy from each band edge, and α is the Fröhlich coupling. The model leaves out short-range forces, which can trap a carrier whatever its α.", "Here k is in the reciprocal vectors of the cell that is given."], "caution": "Some of these results are doubtful; see the notes after them.", "structure": {"cell": {"a": 3.914, "c": 10.776}, "sites": [["Ge", "3a", 0, 0, 0], ["Se", "3a", 0, 0, 0.4569]], "relaxed_in": "r²SCAN", "starting_structure": "a calculated one from the Alexandria database"}, "values": {"electron_frohlich_coupling": 0.292, "electron_polaron_binding_meV": 6.7, "electron_polaron_mass_m_e": 0.25, "hole_frohlich_coupling": 0.321, "hole_polaron_binding_meV": 7.3, "hole_polaron_mass_m_e": 0.29, "mean_longitudinal_polar_phonon_meV": 23}, "ground_state": {"method": "r²SCAN", "program": "dft", "energy_above_hull_meV_per_atom": 68, "magnetic_order": "none"}, "notes_on_the_results": {"notes": ["ε∞ is 20.15 and ε₀ is 39.2, and 1/ε∞ − 1/ε₀, as a mean over directions, is 0.0230. The longitudinal polar modes that screen most lie between 19 and 26 meV.", "Electrons, at the zone-boundary point k = (0.5, 0, 0.5): the conductivity mass is 0.23, and α uses ⟨√m⟩² = 0.26. Summed over the polar modes, α is 0.29, and with a mean phonon of 23 meV the length √(ħ/2mω) is 25.4 Å. The polaron is bound by 6.7 meV, and its mass is 0.25. By direction and band, the masses run from about 0.14 to 0.63 or more, so one mass stands for them only roughly.", "Holes, at a point near k = (0.12, 0, 1.08): the conductivity mass is 0.26, and α uses ⟨√m⟩² = 0.34. Summed over the polar modes, α is 0.32, and with a mean phonon of 23 meV the length √(ħ/2mω) is 22.1 Å. The polaron is bound by 7.3 meV, and its mass is 0.29. With the band's anisotropy, the coupling is taken to add to the polaron's mass as α = 0.44 would in a round band. By direction and band, the masses run from about 0.13 to 2.3 or more, so one mass stands for them only roughly. At 0.27 Å⁻¹ from this edge the band is still within 0.04 eV of it, where even the heaviest fitted mass would put it 0.12 eV away. So the band is flatter along that way than the model takes it to be, or has another valley there, and these carriers' values are rough.", "With so narrow a calculated gap, ε∞ and a light band's mass can be far off, and the polarons' values with them.", "The remaining notes are on the crystal's structure and ground state.", "Another structure of this formula, one from Alexandria in space group R-3m, lies 64 meV per atom below the crystal.", "Another structure of this formula, a measured one (COD 1528768) in space group Pnma, lies 31 meV per atom below the crystal.", "In r²SCAN, a gap as narrow as this crystal's is often half the real one, or less."]}, "run_times": {"this_property": ["r²SCAN DFPT Γ-point phonons, permittivity and Born charges with their ground state (2 atoms, 800 k-points, further k-points of its own for the field's response): 83 s on 4 vCPUs (Intel Xeon).", "r²SCAN single point with band energies, 5 runs (2 atoms, 448 k-points): from 4 s (bands at 31 k-points) to 11 s (bands at 197 k-points) on 4 vCPUs (Intel Xeon), summing to 34 s.", "Together these used 7.8 vCPU-minutes."]}}